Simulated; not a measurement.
{"formula": "Tl2Ag2PdO6", "space_group": "C2/m", "property": "Bader charges", "method": {"name": "r²SCAN, with Bader's analysis of the density", "program": "our DFT code", "known_error": "In our tests on over 100 crystals, our DFT code's and VASP's mean charges of an element differed by 0.01 e in the median, and by about 0.3 e at most, in perchlorates, where our DFT code's match a calculation with all the electrons."}, "notes": ["A Bader charge is not an oxidation state: in a salt it's usually smaller, and in an alloy it also counts how the atoms share the space.", "Our own script averages the atoms' charges, and gives any maximum of the density on a bond between two like atoms of a non-metal or metalloid to those atoms.", "The values leave out spin–orbit coupling.", "The remaining notes are on the crystal's structure and ground state.", "r²SCAN puts Cu's and Ag's filled d levels too high, so such a compound's gap is typically 0.8 to 1.5 eV too narrow, and can close."], "structure": {"cell": {"a": 5.766, "b": 9.875, "c": 6.081, "beta": 90.12}, "sites": [["Tl", "4g", 0, 0.3372, 0], ["Ag", "4h", 0, 0.1502, 0.5], ["Pd", "2a", 0, 0, 0], ["O", "4i", 0.2959, 0, 0.1704], ["O", "8j", 0.1368, 0.1504, 0.8202]], "relaxed_in": "r²SCAN", "starting_structure": "a calculated one from the Alexandria database"}, "values": {"mean_charges_e": {"Tl": 1.55, "Ag": 0.61, "Pd": 1.5, "O": -0.97}, "mean_basin_volumes_Å3": {"Tl": 16.7, "Ag": 23.6, "Pd": 10.7, "O": 13.1}}, "ground_state": {"method": "r²SCAN", "program": "our DFT code", "energy_above_hull_meV_per_atom": 60, "magnetic_order": "none"}, "run_times": {"this_property": ["Our DFT code, r²SCAN single point with Bader charges (11 atoms, 240 k-points): 39 s on 4 vCPUs (Intel Xeon)."]}}